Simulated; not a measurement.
{"formula": "Ta3WMn2", "space_group": "P4/mmm", "property": "electric field gradients and quadrupole couplings", "method": {"name": "r²SCAN", "program": "dft", "known_error": "In our tests on 74 crystals, 83 quadrupole couplings of various elements lay typically 10% from the measured ones, and within 25% four times in five, though small ones can be far off."}, "notes": ["The gradients are for atoms at rest. Vzz is the tensor's principal value of largest size. A coupling is the size of eQVzz/h, for the isotope's tabulated quadrupole moment Q (Stone, IAEA, INDC(NDS)-0833, 2021). A site's number counts its element's sites in the structure's order.", "Spin–orbit coupling is left out, which can move the gradients at and beside Ta and W. In our tests it moved some heavy elements' by next to nothing, and Bi's in Bi₂Se₃ by over half.", "We haven't compared a gradient at W with measurement, so the known error doesn't cover it."], "caution": "Some of these results are doubtful; see the notes after them.", "values": {"sites": {"Ta1": {"Vzz_1e21_V_per_m2": -0.61, "asymmetry": 0.0, "isotope": "181Ta", "quadrupole_coupling_size_MHz": 46.9, "highest_NQR_line_MHz": 10.1}, "Ta2": {"Vzz_1e21_V_per_m2": 2.25, "asymmetry": 0.0, "isotope": "181Ta", "quadrupole_coupling_size_MHz": 173, "highest_NQR_line_MHz": 37.0}, "W": {"Vzz_1e21_V_per_m2": 11.4, "asymmetry": 0.0}, "Mn": {"Vzz_1e21_V_per_m2": -1.58, "asymmetry": 0.0, "Vzz_axis": "along c", "isotope": "55Mn", "quadrupole_coupling_size_MHz": 12.6, "highest_NQR_line_MHz": 3.78}}}, "structure": {"cell": {"a": 3.107, "c": 9.389}, "sites": [["Ta", "1a", 0, 0, 0], ["Ta", "2g", 0, 0, 0.3224], ["W", "1d", 0.5, 0.5, 0.5], ["Mn", "2h", 0.5, 0.5, 0.1601]], "relaxed_in": "r²SCAN", "starting_structure": "a calculated one from the Alexandria database"}, "ground_state": {"method": "r²SCAN", "program": "dft", "energy_above_hull_meV_per_atom": 57, "magnetic_order": "none"}, "notes_on_the_results": {"notes": ["By Löwdin's projections, Mn's d orbitals hold 5.97 electrons, and dxy + dx²−y² − (dxz + dyz)/2 − dz² is −0.03, with z along the axis of Vzz. These counts move charge from anions to cations, so they compare only between sites with like neighbours, and to about 0.03 electron. A positive imbalance makes Vzz more positive, but uneven p orbitals, which aren't counted, often outweigh it.", "At Ta1, Ta2 and W, a coarser mesh of k-points may change the gradient by up to a quarter, or by 0.04 × 10²¹ V/m² where it is small."]}, "run_times": {"this_property": ["r²SCAN single point with electric field gradients (6 atoms, 4,056 k-points): 11 s on 16 vCPUs (AMD EPYC).", "r²SCAN single point with electric field gradients (6 atoms, 2,000 k-points): 17 s on 4 vCPUs (AMD EPYC).", "r²SCAN single point (6 atoms, 968 k-points): 13 s on 4 vCPUs (AMD EPYC).", "Together these used 4.9 vCPU-minutes."]}}